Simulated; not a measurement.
{"formula": "Hf3ZrO8", "space_group": "P1", "property": "point defect", "of": {"defect": "Al on Zr's site"}, "method": {"name": "DD-RSH-CAM supercell at one k-point, with the atoms held where r²SCAN left them after a search in PBEsol, and corrected for its size", "program": "VASP 6.6.1, with our DFT code for the band gap and the permittivities, and pydefect 0.10.1 for the correction", "known_error": "Four deep acceptors' levels were 0.4 to 1.2 eV deeper than measured."}, "notes": ["Charges from +1 to −1 were calculated, in a supercell of 96 atoms whose images lie 10.5 Å apart. There, at one mean-value k-point, away from Γ, VASP relaxed eight defect structures with PBEsol, and then, with r²SCAN, the best at each charge that the defect held. A relaxation stops, often at its first step in the second functional, once it is predicted to gain under 4 meV more in the first or 8 meV in the second, and that gain is counted. One that runs out of steps may have up to 50 meV left. The size correction (after Kumagai and Oba) uses a static permittivity of 20 to 25 by axis.", "This Al has no valence electron left to give once the defect's charge is −1, so at +1 the further holes are on the host's atoms, some of which may have formed a new bond. Only the nearest neighbours are listed, so longer bonds may be left out.", "The remaining notes are on the crystal's structure and ground state.", "The gap in r²SCAN is typically 20 to 30% too narrow, by our tests."], "caution": "Some of these results are doubtful; see the notes after them.", "structure": {"cell": {"a": 5.041, "b": 5.069, "c": 5.256, "alpha": 90.09, "beta": 90.01, "gamma": 90.15}, "sites": [["Hf", "1a", 0, 0, 0], ["Hf", "1a", 0, 0.5007, 0.4353], ["Hf", "1a", 0.5346, 0.5004, 0.9356], ["Zr", "1a", 0.5329, 0.0008, 0.4989], ["O", "1a", 0.1954, 0.1417, 0.3358], ["O", "1a", 0.2008, 0.6429, 0.1035], ["O", "1a", 0.3369, 0.1406, 0.8374], ["O", "1a", 0.3373, 0.6371, 0.6027], ["O", "1a", 0.7301, 0.2514, 0.1981], ["O", "1a", 0.7312, 0.7498, 0.2353], ["O", "1a", 0.8069, 0.2504, 0.7001], ["O", "1a", 0.8076, 0.7491, 0.7367]], "relaxed_in": "r²SCAN", "starting_structure": "an ordered model of a disordered alloy, made by putting other elements into a structure from the Materials Project or the Crystallography Open Database and relaxing it with the learned potential PET-OMat"}, "values": {"host_band_gap_eV": 6.78, "stable_charges": [1, -1], "transition_levels": [{"charges": "+1/-1", "above_valence_band_eV": 1.99, "below_conduction_band_eV": 4.79}]}, "ground_state": {"method": "r²SCAN", "program": "our DFT code", "energy_above_hull_meV_per_atom": 20, "magnetic_order": "none"}, "repeats": [{"of": "the study of a defect in DD-RSH-CAM", "report": ["Our DFT code repeated one DD-RSH-CAM run for each charge that counts, on the structure that was picked from VASP's runs, with its own PAW files. Counting from the valence-band top, it has (+1/−1) at 2.00 eV (1.99 eV). VASP's values are in brackets. The gap, the step from the supercell's k-point to the true valence-band top and the permittivity weren't repeated. Our DFT code's orbitals weren't examined, so VASP's runs decide which states count."], "run_times": {"this_calculation": ["Our DFT code, DD-RSH-CAM single point, 4 runs (96 atoms, 1 k-point): from 7.4 min (charged cell) to 33 min (spin-polarised) on 16 vCPUs (AMD EPYC), summing to 60 min.", "pydefect, finite-size charge corrections, 2 runs: 2 s each on 4 vCPUs (AMD EPYC).", "Our DFT code, r²SCAN single point with band energies (12 atoms, 128 k-points, bands at 26 k-points): 20 s on 4 vCPUs (AMD EPYC).", "Together these used 16 vCPU-hours."]}}], "notes_on_the_results": {"notes": ["VASP then ran DD-RSH-CAM on three of the defect's structures and on the perfect cell, with the atoms held. Those are the states that were stable in r²SCAN or might become so, and the hybrid hasn't tested any other charge. The valence-band top is the perfect cell's highest level, moved by r²SCAN's step from its k-point to the true top, and the gap of 6.8 eV is DD-RSH-CAM's by our DFT code. These values leave out spin–orbit coupling, which narrows the ground state's gap by 0.03 eV. DD-RSH-CAM's share of exact exchange falls from 100% at short range to 21% at long range, which is the inverse of the crystal's electronic permittivity, and is half way between at 0.3 Å. Where a band edge is made of d levels whose shell isn't full, DD-RSH-CAM's gap can be far too wide: by 1 to 3 eV in the monoxides from MnO to NiO (Liu et al., 2020, J. Phys.: Condens. Matter 32, 015502). In our tests it is 0.7 eV too wide in TiO₂, whose shell is empty, and in LiCoO₂, whose cobalt has no moment, it is 6.5 eV where HSE06 gives 4.2.", "As the Fermi level rises through the gap, the defect's charge goes from +1 to −1. (+1/−1) lies 1.99 eV above the valence-band top and 4.79 eV below the conduction-band bottom. It takes more than one electron at once (negative U), and there the charge 0 lies 0.13 eV higher.", "Counting from the valence-band top, the study from r²SCAN's energies, in HSE06's gap of 5.8 eV, has (+1/−1) at 1.12 eV. That puts (+1/−1) 4.66 eV below HSE06's conduction-band bottom.", "At a charge of −1, it has 6 O at 1.91 to 2.11 Å, where Zr had 7 O at 2.04 to 2.26 Å, and lies 0.3 Å off the site. At a charge of +1, it has 6 O at 1.84 to 2.24 Å, where Zr had 7 O at 2.04 to 2.26 Å, and lies 0.4 Å off the site, and one O atom has moved 1.0 Å off its site.", "At a charge of +1, DD-RSH-CAM leaves a force of 1.5 eV/Å, net of any in the perfect cell, on an atom, so that state might gain up to some tenths of an eV by relaxing."]}, "run_times": {"this_property": ["Our DFT code, r²SCAN DFPT permittivity and Born charges with their ground state (12 atoms, 90 k-points, 90-point k-mesh for the density and further k-points of its own for the field's response): 11 s on 16 vCPUs (AMD EPYC).", "Our DFT code, RPA@r²SCAN dielectric matrix at one q-point with its ground state (12 atoms, 4 k-points, 1,206 empty bands, 150 eV screening cutoff): 18 s on 16 vCPUs (Intel Xeon).", "Our DFT code, DD-RSH-CAM single point (12 atoms, 36 k-points): 51 s on 16 vCPUs (AMD EPYC).", "Our DFT code, DD-RSH-CAM's screened stand-in single point with band energies (12 atoms, 36 k-points, bands at 2 k-points): 80 s on 16 vCPUs (AMD EPYC).", "Our DFT code, r²SCAN single point (12 atoms, 90 k-points): 11 s on 4 vCPUs (AMD EPYC).", "Our DFT code, HSE06 single point with band energies (12 atoms, 36 k-points, bands at 2 k-points): 37 s on 16 vCPUs (AMD EPYC).", "Our DFT code, r²SCAN single point with band energies (12 atoms, 128 k-points, bands at 4 k-points): 13 s on 4 vCPUs (AMD EPYC).", "Our DFT code, r²SCAN DFPT Γ-point phonons, permittivity and Born charges with their ground state (12 atoms, 90 k-points, 90-point k-mesh for the density and further k-points of its own for the field's response): 76 s on 16 vCPUs (Intel Xeon).", "pydefect, finite-size charge corrections, 9 runs: 2 to 3 s each on 4 vCPUs (AMD EPYC), summing to 25 s.", "Its runs, timed or not, include those on the perfect crystal, and the semilocal search for the defect's structures."]}}